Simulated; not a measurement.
{"material": "NbO on AlGaAs₂(001)", "family": "metallic compounds on III–V and II–VI semiconductors", "design": {"semiconductor": "AlGaAs2", "face": "(001)", "contact": "NbO"}, "name": "NbO on AlGaAs₂(001)", "semiconductor": "AlGaAs2", "semiconductor_face": "(001)", "contact": "NbO", "contact_structure": "relaxed from COD 1010410", "contact_space_group": "Pm-3m", "spin": "none, so any magnetic order is left out", "terminating_element": null, "segregated_element": null, "method": "Periodic cells of alternating semiconductor and contact, each with two interfaces and its own orientation of the contact, which takes the strain. The learned potential PET-MAD chose each cell's endings and arrangement. Our DFT code then relaxed all but the semiconductor's middle in r²SCAN (PAW, 480 eV). A barrier joins r²SCAN's Fermi level to the bulk's HSE06 band edges through the electrostatic potential in that middle, with spin–orbit coupling in the valence edge. It and the interface energy are means of the cell's two interfaces. The interface energy is against the bulk semiconductor and the strained contact, whose strain energy is the learned potential's, at the chemical potentials given, which are in the middle of any range that is left free, and against the pure element for any added atoms. That with no reservoir has each cell at the potentials that favour it least, of those that the two crystals allow with the difference between the two mixed elements held as given. A relaxation has settled once its forces are under 0.12 eV/Å and the next step promises under 0.03 eV, or once they are under 0.35 eV/Å and two steps have gained under 0.03 eV.", "check_against_measurements": {"summary": "This method failed its comparison with measurements on such contacts. Against 47 published barriers of cleanly laid contacts on III–V crystals, nearly all pure metals and two on an antimony-covered face, it was 0.30 eV off (root mean square), and 0.19 eV too low on average. The difference between two contacts on one crystal was 0.22 eV off, which is worse than the 0.17 eV of predicting none, though the difference between two semiconductors under one metal did beat that. These compounds, the ordered alloys and interface energies are unchecked. So these values are this method's, and aren't known to be a real contact's.", "properties": {}}, "notes": ["arsenic's chemical potential is against its layers as r²SCAN relaxed them, which lie much further apart than in grey arsenic", "every interface is clean and at 0 K; the search lets the outer 3 to 4 Å of each crystal mix, which for a reactive metal can take up most or all of the contact, as that may be only 11 Å thick", "the search is short and can miss the lowest arrangement, and the barriers have no image lowering or band bending", "the k-mesh is shifted to leave out the zone's centre, so states at a band's very edge aren't sampled; a negative barrier means that the Fermi level lies in the band, and its size is rough", "VASP supplied the band edges' small steps from the k-mesh to the true extrema, and the spin–orbit shift", "the two mixed elements' chemical potentials differ as the energies of formation of AlAs and GaAs do, or as nearly as the contact allows", "AlGaAs₂ is an ordered crystal, which stands for the alloy with equal parts", "a parent compound's calculated gap is 0.2 to 0.4 eV too narrow, so this crystal's is probably narrower than the real alloy's"], "caution": "Some of these results are doubtful; see the notes after them.", "electron_barrier_eV": 1.03, "hole_barrier_eV": 0.71, "hse06_band_gap_eV": 1.74, "interface_energy_J_per_m2": -0.74, "interface_energy_with_no_reservoir_J_per_m2": 1.18, "values_are": "means over the cells", "cells_without_a_result": 0, "barrier_standard_error_eV": 0.28, "barrier_standard_error_is": "from these cells' scatter", "chemical_potentials_against_the_elements_eV": {"Al": -0.79, "Ga": -0.45, "As": -0.45, "Nb": -2.22, "O": -2.22}, "cells": [{"contact_face": "(100)", "contact_strains_percent": [-4.8, -4.8], "area_angstrom2": 80.6, "formula": "Al22As40Ga20Nb44O56", "electron_barrier_eV": 1.3, "hole_barrier_eV": 0.44, "interface_energy_J_per_m2": -1.43, "rough_electron_barriers_at_the_semiconductors_upper_and_lower_faces_from_the_field_in_its_middle_eV": [1.49, 1.12], "k_mesh": [4, 4, 1], "largest_force_eV_per_angstrom": 0.096, "relaxation_settled": true, "thickest_mixed_layer_angstrom": 0.6, "contact_atoms": 100, "contact_atoms_over_3.6_angstrom_from_the_semiconductors": 63, "structure_from_the_learned_potential": {"lattice_angstrom": [[4.015, 8.029, 0.0], [-8.029, 4.015, 0.0], [3.575, 2.371, 37.938]], "species": ["Nb", "O", "O", "O", "Nb", "Nb", "O", "O", "Nb", "Nb", "Nb", "O", "O", "Nb", "Nb", "Nb", "O", "O", "Nb", "O", "O", "O", "O", "O", "O", "Nb", "Al", "O", "Al", "Al", "Al", "As", "As", "As", "As", "As", "Ga", "Ga", "Ga", "Ga", "Ga", "As", "As", "As", "As", "As", "Al", "Al", "Al", "Al", "Al", "As", "As", "As", "As", "As", "Ga", "Ga", "Ga", "Ga", "Ga", "As", "As", "As", "As", "As", "Al", "Al", "Al", "Al", "Al", "As", "As", "As", "As", "As", "Ga", "Ga", "Ga", "Ga", "Ga", "As", "As", "As", "As", "As", "Al", "Al", "Al", "Al", "Al", "As", "As", "As", "As", "As", "Ga", "Ga", "Ga", "Ga", "Ga", "As", "As", "As", "As", "As", "Al", "O", "Al", "Al", "Nb", "Nb", "Nb", "O", "O", "O", "O", "O", "O", "O", "O", "O", "O", "O", "O", "Nb", "Nb", "Nb", "Nb", "Nb", "Nb", "Nb", "Nb", "Nb", "Nb", "O", "O", "O", "O", "O", "O", "O", "O", "O", "O", "O", "O", "Nb", "Nb", "Nb", "Nb", "Nb", "Nb", "Nb", "Nb", "Nb", "Nb", "Nb", "Nb", "Nb", "Nb", "Nb", "O", "O", "O", "O", "O", "O", "O", "O", "O", "O", "O", "O", "O", "O", "O", "Nb", "Nb", "Nb", "Nb", "Nb"], "cartesian_positions_angstrom": [[0.156, 6.051, -13.502], [0.761, 1.732, -13.426], [-0.951, 7.751, -13.355], [-4.237, 5.124, -13.355], [-2.643, 6.43, -13.336], [-5.367, 6.867, -13.274], [-0.625, 10.389, -13.284], [1.287, 4.372, -13.239], [-2.396, 9.18, -13.176], [-5.055, 9.666, -13.157], [-0.54, 3.413, -13.075], [-3.439, 10.961, -12.92], [-2.012, 2.006, -12.902], [-0.57, 0.531, -12.355], [0.884, 8.386, -12.224], [-4.877, 3.833, -12.121], [0.321, 6.501, -11.413], [-2.475, 6.301, -11.323], [-3.858, 7.838, -11.233], [-5.443, 6.44, -11.265], [-5.218, 9.393, -11.145], [-0.858, 3.976, -11.188], [-2.258, 9.2, -11.089], [-3.455, 3.519, -11.097], [2.254, 8.073, -10.644], [-1.916, 2.208, -10.61], [-1.033, 5.652, -10.563], [-6.097, 3.942, -10.476], [1.996, 6.41, -9.95], [-5.945, 5.65, -9.72], [-2.104, 10.29, -9.677], [-0.076, 1.986, -8.61], [-3.897, 1.96, -8.637], [-3.863, 6.055, -8.536], [0.07, 5.989, -8.454], [-4.102, 10.074, -8.36], [-3.952, 4.008, -7.167], [0.027, 3.944, -7.118], [-0.038, 8.073, -7.113], [-4.069, 7.965, -7.058], [-0.009, 0.055, -7.03], [-5.977, 4.023, -5.685], [1.979, 4.006, -5.636], [1.974, 8.04, -5.656], [-1.983, 4.003, -5.68], [-2.025, 8.031, -5.665], [-2.007, 10.037, -4.256], [-6.022, 6.022, -4.256], [2.007, 6.022, -4.256], [-2.007, 2.007, -4.256], [-2.007, 6.022, -4.256], [0.0, 10.037, -2.844], [-4.015, 6.022, -2.844], [-4.015, 10.037, -2.844], [0.0, 2.007, -2.844], [0.0, 6.022, -2.844], [-4.015, 4.015, -1.422], [-4.015, 8.029, -1.422], [0.0, 0.0, -1.422], [0.0, 4.015, -1.422], [0.0, 8.029, -1.422], [-6.022, 4.015, 0.0], [2.007, 4.015, 0.0], [2.007, 8.029, 0.0], [-2.007, 4.015, 0.0], [-2.007, 8.029, 0.0], [-2.007, 10.037, 1.411], [-6.022, 6.022, 1.411], [2.007, 6.022, 1.411], [-2.007, 2.007, 1.411], [-2.007, 6.022, 1.411], [0.0, 10.037, 2.822], [-4.015, 6.022, 2.822], [-4.015, 10.037, 2.822], [0.0, 2.007, 2.822], [0.0, 6.022, 2.822], [-4.015, 4.015, 4.245], [-4.015, 8.029, 4.245], [0.0, 0.0, 4.245], [0.0, 4.015, 4.245], [0.0, 8.029, 4.245], [-6.016, 3.978, 5.657], [2.006, 4.017, 5.664], [1.995, 8.05, 5.655], [-2.01, 4.007, 5.675], [-1.996, 8.031, 5.664], [-6.022, 5.992, 7.045], [1.968, 6.049, 7.067], [-1.983, 6.028, 7.083], [-1.956, 10.018, 7.123], [-2.049, 2.002, 7.121], [-4.028, 10.021, 8.42], [0.007, 1.979, 8.434], [-4.016, 6.001, 8.436], [-0.005, 6.083, 8.507], [-4.01, 2.028, 8.621], [0.003, 4.017, 9.823], [-4.144, 8.009, 9.83], [-3.952, 12.005, 9.864], [-3.894, 4.112, 10.024], [0.015, 8.053, 10.135], [-2.258, 7.96, 11.273], [1.91, 3.826, 11.302], [-1.83, 3.968, 11.342], [2.188, 7.917, 11.348], [-5.988, 4.198, 11.363], [-1.547, 10.047, 12.316], [0.09, 9.672, 12.271], [1.988, 5.879, 12.685], [-2.353, 1.841, 12.878], [-6.486, 5.93, 13.379], [-3.302, 8.1, 13.82], [-1.19, 4.722, 13.844], [0.57, 5.865, 13.801], [-2.259, 6.376, 13.884], [0.05, 3.034, 13.862], [-4.721, 9.624, 13.882], [-4.868, 6.815, 13.837], [-1.913, 9.602, 14.016], [-2.684, 3.274, 14.055], [-6.973, 4.245, 14.292], [2.098, 8.755, 14.35], [-0.655, 7.674, 15.782], [-3.933, 5.18, 15.93], [1.725, 4.412, 15.968], [-0.42, 0.374, 15.804], [-2.263, 6.401, 15.92], [0.495, 5.996, 15.843], [-1.898, 9.293, 15.965], [-4.642, 9.575, 15.936], [-2.731, 3.575, 15.978], [0.087, 3.216, 15.945], [-5.053, 6.847, 15.907], [0.979, 8.82, 16.047], [-5.716, 4.179, 15.961], [-3.153, 10.864, 16.29], [-1.465, 2.041, 16.403], [-5.098, 6.822, 18.083], [0.498, 6.044, 18.055], [-1.884, 9.238, 18.174], [-0.306, 0.41, 18.1], [-2.727, 3.665, 18.218], [0.163, 3.255, 18.108], [-2.289, 6.439, 18.111], [-4.74, 9.624, 18.152], [0.867, 8.824, 18.191], [-5.489, 4.037, 18.161], [-6.726, 5.61, 18.073], [-1.089, 4.825, 18.053], [-3.493, 8.048, 18.102], [2.108, 7.234, 18.017], [-4.313, 2.437, 18.133], [-5.111, 6.835, 20.266], [0.491, 6.023, 20.257], [-1.928, 9.229, 20.334], [-0.282, 0.429, 20.284], [-2.686, 3.636, 20.37], [0.08, 3.252, 20.298], [-2.288, 6.415, 20.299], [-4.688, 9.61, 20.316], [0.931, 8.811, 20.316], [-5.557, 4.078, 20.347], [1.711, 4.426, 20.149], [-0.699, 7.644, 20.222], [-3.108, 10.853, 20.294], [-1.506, 2.018, 20.244], [-3.91, 5.221, 20.246], [-5.111, 6.826, 22.346], [0.504, 6.059, 22.331], [-1.922, 9.252, 22.477], [-0.294, 0.411, 22.359], [-2.7, 3.656, 22.536], [0.119, 3.265, 22.369], [-2.297, 6.428, 22.389], [-4.749, 9.568, 22.47], [0.908, 8.829, 22.43], [-5.509, 4.066, 22.525], [-6.715, 5.718, 22.418], [-1.051, 4.868, 22.352], [-3.526, 7.968, 22.313], [2.11, 7.168, 22.43], [-4.315, 2.442, 22.649]]}, "structure_relaxed_in_r2scan": {"lattice_angstrom": [[4.015, 8.029, 0.0], [-8.029, 4.015, 0.0], [3.613, 2.371, 37.92]], "species": ["Nb", "O", "O", "O", "Nb", "Nb", "O", "O", "Nb", "Nb", "Nb", "O", "O", "Nb", "Nb", "Nb", "O", "O", "Nb", "O", "O", "O", "O", "O", "O", "Nb", "Al", "O", "Al", "Al", "Al", "As", "As", "As", "As", "As", "Ga", "Ga", "Ga", "Ga", "Ga", "As", "As", "As", "As", "As", "Al", "Al", "Al", "Al", "Al", "As", "As", "As", "As", "As", "Ga", "Ga", "Ga", "Ga", "Ga", "As", "As", "As", "As", "As", "Al", "Al", "Al", "Al", "Al", "As", "As", "As", "As", "As", "Ga", "Ga", "Ga", "Ga", "Ga", "As", "As", "As", "As", "As", "Al", "Al", "Al", "Al", "Al", "As", "As", "As", "As", "As", "Ga", "Ga", "Ga", "Ga", "Ga", "As", "As", "As", "As", "As", "Al", "O", "Al", "Al", "Nb", "Nb", "Nb", "O", "O", "O", "O", "O", "O", "O", "O", "O", "O", "O", "O", "Nb", "Nb", "Nb", "Nb", "Nb", "Nb", "Nb", "Nb", "Nb", "Nb", "O", "O", "O", "O", "O", "O", "O", "O", "O", "O", "O", "O", "Nb", "Nb", "Nb", "Nb", "Nb", "Nb", "Nb", "Nb", "Nb", "Nb", "Nb", "Nb", "Nb", "Nb", "Nb", "O", "O", "O", "O", "O", "O", "O", "O", "O", "O", "O", "O", "O", "O", "O", "Nb", "Nb", "Nb", "Nb", "Nb"], "cartesian_positions_angstrom": [[0.104, 6.099, -13.479], [0.666, 1.747, -13.426], [-1.066, 7.769, -13.383], [-4.344, 5.139, -13.397], [-2.702, 6.444, -13.353], [-5.491, 6.858, -13.256], [-0.724, 10.429, -13.26], [1.212, 4.397, -13.303], [-2.455, 9.2, -13.147], [-5.136, 9.659, -13.105], [-0.649, 3.441, -13.145], [-3.506, 10.919, -12.897], [-2.064, 2.073, -12.872], [-0.683, 0.495, -12.356], [0.853, 8.377, -12.151], [-4.873, 3.863, -12.096], [0.153, 6.531, -11.467], [-2.547, 6.268, -11.357], [-3.932, 7.793, -11.208], [-5.529, 6.39, -11.273], [-5.28, 9.366, -11.1], [-0.835, 3.938, -11.174], [-2.306, 9.145, -11.085], [-3.437, 3.58, -11.117], [2.202, 8.022, -10.568], [-1.921, 2.205, -10.592], [-1.088, 5.616, -10.577], [-6.106, 3.902, -10.48], [2.096, 6.383, -9.802], [-6.002, 5.611, -9.705], [-2.104, 10.246, -9.684], [-0.098, 1.996, -8.601], [-3.906, 1.954, -8.658], [-3.904, 6.07, -8.569], [0.058, 5.98, -8.478], [-4.042, 10.063, -8.295], [-3.954, 4.018, -7.181], [0.031, 3.965, -7.107], [-0.041, 8.058, -7.132], [-4.064, 7.938, -7.026], [-0.014, 0.078, -7.006], [-5.971, 4.027, -5.692], [1.978, 4.004, -5.635], [1.957, 8.039, -5.666], [-1.99, 4.003, -5.697], [-2.015, 8.028, -5.671], [-2.007, 10.037, -4.256], [-6.022, 6.022, -4.256], [2.007, 6.022, -4.256], [-2.007, 2.007, -4.256], [-2.007, 6.022, -4.256], [0.0, 10.037, -2.844], [-4.015, 6.022, -2.844], [-4.015, 10.037, -2.844], [0.0, 2.007, -2.844], [0.0, 6.022, -2.844], [-4.015, 4.015, -1.422], [-4.015, 8.029, -1.422], [0.0, 0.0, -1.422], [0.0, 4.015, -1.422], [0.0, 8.029, -1.422], [-6.022, 4.015, 0.0], [2.007, 4.015, 0.0], [2.007, 8.029, 0.0], [-2.007, 4.015, 0.0], [-2.007, 8.029, 0.0], [-2.007, 10.037, 1.411], [-6.022, 6.022, 1.411], [2.007, 6.022, 1.411], [-2.007, 2.007, 1.411], [-2.007, 6.022, 1.411], [0.0, 10.037, 2.822], [-4.015, 6.022, 2.822], [-4.015, 10.037, 2.822], [0.0, 2.007, 2.822], [0.0, 6.022, 2.822], [-4.015, 4.015, 4.245], [-4.015, 8.029, 4.245], [0.0, 0.0, 4.245], [0.0, 4.015, 4.245], [0.0, 8.029, 4.245], [-6.019, 3.982, 5.66], [2.007, 4.02, 5.666], [2.0, 8.046, 5.654], [-2.011, 4.012, 5.672], [-1.998, 8.037, 5.655], [-6.027, 5.998, 7.043], [1.994, 6.049, 7.068], [-1.988, 6.038, 7.068], [-1.966, 10.015, 7.112], [-2.045, 2.005, 7.102], [-4.011, 10.018, 8.459], [-0.003, 1.986, 8.44], [-4.016, 6.012, 8.44], [0.001, 6.086, 8.492], [-4.013, 2.03, 8.607], [0.003, 4.026, 9.808], [-4.17, 7.996, 9.854], [-3.967, 12.024, 9.859], [-3.917, 4.112, 9.996], [0.072, 8.046, 10.072], [-2.211, 7.949, 11.27], [1.887, 3.844, 11.313], [-1.851, 4.007, 11.319], [2.179, 7.918, 11.365], [-6.0, 4.236, 11.344], [-1.562, 10.114, 12.321], [0.066, 9.749, 12.245], [1.959, 5.884, 12.708], [-2.381, 1.883, 12.85], [-6.5, 5.951, 13.352], [-3.287, 8.123, 13.65], [-1.248, 4.717, 13.829], [0.524, 5.857, 13.804], [-2.353, 6.348, 13.863], [0.024, 3.038, 13.878], [-4.736, 9.626, 13.898], [-4.945, 6.991, 13.837], [-1.985, 9.656, 13.999], [-2.691, 3.297, 14.051], [-7.12, 4.288, 14.241], [2.034, 8.81, 14.317], [-0.706, 7.68, 15.804], [-3.964, 5.199, 15.956], [1.685, 4.427, 15.953], [-0.444, 0.398, 15.804], [-2.319, 6.426, 15.906], [0.447, 6.004, 15.829], [-1.951, 9.299, 15.962], [-4.71, 9.647, 15.943], [-2.758, 3.595, 15.997], [0.078, 3.186, 15.973], [-5.12, 6.838, 15.873], [0.939, 8.815, 15.987], [-5.757, 4.214, 15.843], [-3.179, 10.878, 16.25], [-1.508, 2.046, 16.391], [-5.154, 6.84, 18.087], [0.473, 6.035, 18.067], [-1.935, 9.259, 18.151], [-0.347, 0.412, 18.1], [-2.746, 3.656, 18.211], [0.104, 3.246, 18.141], [-2.337, 6.444, 18.107], [-4.767, 9.639, 18.166], [0.844, 8.832, 18.138], [-5.529, 4.029, 18.146], [-6.76, 5.6, 18.033], [-1.128, 4.838, 18.015], [-3.539, 8.06, 18.046], [2.07, 7.233, 18.042], [-4.34, 2.442, 18.097], [-5.142, 6.841, 20.259], [0.454, 6.022, 20.242], [-1.949, 9.237, 20.298], [-0.336, 0.421, 20.282], [-2.739, 3.633, 20.381], [0.055, 3.236, 20.314], [-2.343, 6.432, 20.316], [-4.739, 9.63, 20.348], [0.862, 8.85, 20.287], [-5.578, 4.058, 20.323], [1.676, 4.426, 20.136], [-0.738, 7.642, 20.151], [-3.147, 10.851, 20.202], [-1.547, 2.024, 20.182], [-3.947, 5.222, 20.172], [-5.157, 6.849, 22.361], [0.46, 6.046, 22.32], [-1.962, 9.259, 22.467], [-0.34, 0.419, 22.353], [-2.749, 3.682, 22.531], [0.07, 3.253, 22.383], [-2.331, 6.433, 22.382], [-4.752, 9.607, 22.467], [0.856, 8.836, 22.412], [-5.554, 4.068, 22.498], [-6.749, 5.714, 22.423], [-1.083, 4.866, 22.349], [-3.559, 7.972, 22.319], [2.06, 7.173, 22.42], [-4.354, 2.451, 22.585]]}}, {"contact_face": "(110)", "contact_strains_percent": [1.0, -4.8], "area_angstrom2": 96.7, "formula": "Al24As54Ga30Nb56O62", "electron_barrier_eV": 0.75, "hole_barrier_eV": 0.99, "interface_energy_J_per_m2": -0.04, "rough_electron_barriers_at_the_semiconductors_upper_and_lower_faces_from_the_field_in_its_middle_eV": [0.91, 0.6], "k_mesh": [4, 2, 1], "largest_force_eV_per_angstrom": 0.085, "relaxation_settled": true, "thickest_mixed_layer_angstrom": 0.0, "contact_atoms": 118, "contact_atoms_over_3.6_angstrom_from_the_semiconductors": 80, "structure_from_the_learned_potential": {"lattice_angstrom": [[8.029, 0.0, 0.0], [0.0, 12.044, 0.0], [-1.999, -4.986, 41.078]], "species": ["O", "O", "Nb", "Nb", "Nb", "Nb", "O", "O", "Nb", "Nb", "O", "O", "Nb", "O", "O", "Nb", "Nb", "Nb", "Nb", "Nb", "O", "O", "O", "O", "O", "O", "O", "O", "O", "Ga", "Ga", "Ga", "Ga", "Ga", "Ga", "As", "As", "As", "As", "As", "As", "Al", "Al", "Al", "Al", "Al", "Al", "As", "As", "As", "As", "As", "As", "Ga", "Ga", "Ga", "Ga", "Ga", "Ga", "As", "As", "As", "As", "As", "As", "Al", "Al", "Al", "Al", "Al", "Al", "As", "As", "As", "As", "As", "As", "Ga", "Ga", "Ga", "Ga", "Ga", "Ga", "As", "As", "As", "As", "As", "As", "Al", "Al", "Al", "Al", "Al", "Al", "As", "As", "As", "As", "As", "As", "Ga", "Ga", "Ga", "Ga", "Ga", "Ga", "As", "As", "As", "As", "As", "As", "Al", "Al", "Al", "Al", "Al", "Al", "As", "As", "As", "As", "As", "As", "Ga", "Ga", "Ga", "Ga", "Ga", "Ga", "As", "As", "As", "As", "As", "As", "O", "Nb", "Nb", "Nb", "O", "O", "Nb", "O", "O", "Nb", "Nb", "O", "O", "O", "O", "Nb", "Nb", "Nb", "Nb", "O", "Nb", "Nb", "O", "O", "O", "Nb", "Nb", "O", "O", "O", "O", "O", "O", "O", "O", "Nb", "Nb", "Nb", "Nb", "Nb", "Nb", "Nb", "Nb", "Nb", "Nb", "O", "O", "O", "O", "Nb", "Nb", "Nb", "Nb", "O", "O", "O", "O", "O", "O", "O", "O", "Nb", "Nb", "Nb", "Nb", "Nb", "Nb", "Nb", "Nb", "O", "O", "O", "O", "Nb", "Nb", "Nb", "Nb", "O", "O", "O", "O", "O", "O", "O", "O", "Nb", "Nb", "Nb", "Nb"], "cartesian_positions_angstrom": [[4.012, 6.037, -17.024], [8.026, 6.038, -17.062], [2.0, 9.036, -16.895], [6.032, 9.036, -16.895], [6.031, 3.041, -16.898], [2.002, 3.042, -16.899], [4.013, 0.015, -16.866], [-0.003, 0.015, -16.827], [0.001, 7.594, -15.586], [0.004, 4.481, -15.589], [2.01, 7.479, -15.574], [6.022, 7.48, -15.572], [4.016, 7.592, -15.512], [6.022, 4.597, -15.571], [2.009, 4.598, -15.57], [4.016, 4.486, -15.52], [4.016, 1.689, -15.408], [8.03, 1.699, -15.418], [4.015, 10.388, -15.412], [0.001, 10.375, -15.418], [2.014, 1.593, -15.437], [6.016, 1.594, -15.436], [6.016, 10.484, -15.429], [2.014, 10.485, -15.428], [4.011, 8.91, -13.975], [4.012, 3.168, -13.979], [8.027, 8.823, -13.998], [-0.004, 3.245, -14.003], [4.013, 6.039, -13.698], [0.009, 0.011, -12.973], [4.023, 0.02, -12.974], [0.001, 7.427, -12.644], [8.031, 4.634, -12.639], [4.015, 7.66, -12.546], [4.017, 4.418, -12.55], [6.03, 12.051, -11.483], [2.014, 12.051, -11.482], [6.062, 7.962, -11.291], [1.97, 7.962, -11.29], [1.974, 4.096, -11.294], [6.06, 4.098, -11.294], [6.028, 10.088, -9.993], [2.004, 10.087, -9.992], [2.004, 1.972, -9.994], [6.025, 1.972, -9.995], [2.01, 6.028, -9.794], [6.022, 6.028, -9.793], [4.016, 10.042, -8.573], [4.015, 2.009, -8.573], [-0.0, 2.006, -8.568], [0.001, 10.047, -8.566], [4.016, 6.025, -8.43], [0.001, 6.026, -8.43], [4.016, 12.047, -7.123], [8.031, 12.049, -7.115], [4.017, 8.066, -7.077], [0.002, 8.067, -7.077], [4.016, 3.984, -7.077], [0.001, 3.985, -7.077], [6.022, 0.001, -5.686], [6.024, 4.0, -5.664], [6.024, 8.044, -5.663], [2.011, 0.001, -5.686], [2.009, 4.0, -5.664], [2.01, 8.044, -5.663], [6.022, 10.037, -4.256], [6.022, 2.007, -4.256], [6.022, 6.022, -4.256], [2.007, 10.037, -4.256], [2.007, 2.007, -4.256], [2.007, 6.022, -4.256], [0.0, 10.037, -2.844], [0.0, 2.007, -2.844], [0.0, 6.022, -2.844], [4.015, 10.037, -2.844], [4.015, 2.007, -2.844], [4.015, 6.022, -2.844], [0.0, 0.0, -1.422], [8.029, 4.015, -1.422], [8.029, 8.029, -1.422], [4.015, 12.044, -1.422], [4.015, 4.015, -1.422], [4.015, 8.029, -1.422], [6.022, 0.0, 0.0], [6.022, 4.015, 0.0], [6.022, 8.029, 0.0], [2.007, 0.0, 0.0], [2.007, 4.015, 0.0], [2.007, 8.029, 0.0], [6.022, 10.037, 1.411], [6.022, 2.007, 1.411], [6.022, 6.022, 1.411], [2.007, 10.037, 1.411], [2.007, 2.007, 1.411], [2.007, 6.022, 1.411], [0.0, 10.037, 2.822], [0.0, 2.007, 2.822], [0.0, 6.022, 2.822], [4.015, 10.037, 2.822], [4.015, 2.007, 2.822], [4.015, 6.022, 2.822], [0.0, 0.0, 4.245], [8.029, 4.015, 4.245], [8.029, 8.029, 4.245], [4.015, 12.044, 4.245], [4.015, 4.015, 4.245], [4.015, 8.029, 4.245], [6.023, -0.051, 5.695], [6.022, 4.017, 5.628], [6.022, 8.074, 5.704], [2.008, -0.078, 5.689], [2.008, 4.024, 5.614], [2.008, 8.079, 5.712], [2.006, 1.993, 6.946], [6.02, 2.003, 7.001], [2.006, 6.02, 7.016], [6.021, 6.02, 7.021], [6.021, 10.039, 7.235], [2.007, 10.031, 7.269], [3.982, 2.032, 8.338], [0.029, 2.032, 8.338], [4.01, 5.988, 8.402], [8.031, 5.988, 8.402], [8.003, 10.052, 8.76], [4.039, 10.05, 8.761], [3.95, 3.986, 9.807], [0.066, 3.985, 9.806], [0.028, 0.226, 9.971], [3.994, 0.225, 9.972], [8.026, 7.849, 9.996], [4.019, 7.847, 9.998], [6.022, 3.715, 11.157], [6.027, 0.975, 11.242], [2.007, 4.021, 11.284], [6.024, 7.153, 11.272], [2.007, 7.507, 11.35], [2.011, 0.518, 11.368], [6.018, 10.152, 12.236], [6.021, 5.604, 13.406], [2.007, 5.67, 13.441], [2.009, 2.436, 13.459], [4.027, 5.603, 13.461], [8.015, 5.604, 13.465], [6.021, 8.604, 13.446], [4.022, 2.498, 13.516], [8.025, 2.5, 13.518], [6.024, 2.517, 13.533], [6.02, 11.597, 13.548], [8.018, 8.628, 13.625], [4.026, 8.628, 13.624], [4.021, 11.559, 13.648], [-0.008, 11.558, 13.651], [2.009, 8.57, 13.648], [2.009, 11.587, 13.686], [4.009, 7.059, 14.918], [8.044, 7.061, 14.918], [2.007, 4.059, 14.922], [0.036, 1.058, 14.969], [3.983, 1.057, 14.97], [6.021, 4.06, 14.997], [6.02, 10.101, 15.088], [2.005, 10.077, 15.157], [2.011, 2.521, 16.393], [2.011, 5.61, 16.374], [4.016, 8.535, 16.576], [8.036, 5.571, 16.529], [8.031, 8.533, 16.577], [4.015, 5.569, 16.53], [4.016, 11.628, 16.619], [0.006, 2.566, 16.552], [8.034, 11.63, 16.617], [4.012, 2.568, 16.55], [6.026, 5.465, 16.573], [6.024, 8.673, 16.62], [6.025, 2.647, 16.609], [6.026, 11.495, 16.65], [2.01, 8.447, 16.485], [2.01, 11.696, 16.515], [4.084, 4.077, 18.045], [4.078, 10.067, 18.063], [-0.061, 4.077, 18.044], [-0.057, 10.067, 18.062], [6.022, 1.062, 18.077], [6.022, 7.063, 18.041], [2.007, 1.101, 18.056], [2.008, 7.025, 18.053], [6.027, 11.479, 19.493], [6.028, 5.482, 19.474], [2.012, 11.683, 19.65], [2.012, 5.656, 19.671], [4.019, 2.576, 19.567], [4.019, 8.57, 19.59], [0.006, 2.574, 19.567], [0.006, 8.567, 19.589], [4.017, 11.586, 19.565], [4.018, 5.577, 19.569], [8.034, 11.589, 19.564], [8.034, 5.58, 19.567], [6.028, 2.668, 19.479], [6.027, 8.656, 19.489], [2.014, 2.479, 19.651], [2.014, 8.475, 19.679], [3.954, 1.057, 21.073], [3.952, 7.067, 21.108], [0.072, 1.057, 21.073], [0.075, 7.067, 21.108], [6.024, 10.038, 21.098], [6.025, 4.112, 21.093], [2.01, 10.068, 21.088], [2.01, 4.081, 21.103], [6.029, 8.606, 22.759], [6.028, 2.651, 22.644], [2.014, 8.467, 22.585], [2.015, 2.469, 22.515], [4.023, 11.554, 22.532], [4.026, 5.557, 22.599], [0.004, 11.556, 22.532], [0.001, 5.56, 22.598], [4.026, 8.591, 22.589], [4.023, 2.602, 22.529], [8.029, 8.589, 22.588], [8.032, 2.6, 22.529], [6.03, 11.499, 22.649], [6.029, 5.538, 22.761], [2.014, 11.678, 22.514], [2.014, 5.674, 22.592]]}, "structure_relaxed_in_r2scan": {"lattice_angstrom": [[8.029, 0.0, 0.0], [0.0, 12.044, 0.0], [-2.007, -4.946, 41.01]], "species": ["O", "O", "Nb", "Nb", "Nb", "Nb", "O", "O", "Nb", "Nb", "O", "O", "Nb", "O", "O", "Nb", "Nb", "Nb", "Nb", "Nb", "O", "O", "O", "O", "O", "O", "O", "O", "O", "Ga", "Ga", "Ga", "Ga", "Ga", "Ga", "As", "As", "As", "As", "As", "As", "Al", "Al", "Al", "Al", "Al", "Al", "As", "As", "As", "As", "As", "As", "Ga", "Ga", "Ga", "Ga", "Ga", "Ga", "As", "As", "As", "As", "As", "As", "Al", "Al", "Al", "Al", "Al", "Al", "As", "As", "As", "As", "As", "As", "Ga", "Ga", "Ga", "Ga", "Ga", "Ga", "As", "As", "As", "As", "As", "As", "Al", "Al", "Al", "Al", "Al", "Al", "As", "As", "As", "As", "As", "As", "Ga", "Ga", "Ga", "Ga", "Ga", "Ga", "As", "As", "As", "As", "As", "As", "Al", "Al", "Al", "Al", "Al", "Al", "As", "As", "As", "As", "As", "As", "Ga", "Ga", "Ga", "Ga", "Ga", "Ga", "As", "As", "As", "As", "As", "As", "O", "Nb", "Nb", "Nb", "O", "O", "Nb", "O", "O", "Nb", "Nb", "O", "O", "O", "O", "Nb", "Nb", "Nb", "Nb", "O", "Nb", "Nb", "O", "O", "O", "Nb", "Nb", "O", "O", "O", "O", "O", "O", "O", "O", "Nb", "Nb", "Nb", "Nb", "Nb", "Nb", "Nb", "Nb", "Nb", "Nb", "O", "O", "O", "O", "Nb", "Nb", "Nb", "Nb", "O", "O", "O", "O", "O", "O", "O", "O", "Nb", "Nb", "Nb", "Nb", "Nb", "Nb", "Nb", "Nb", "O", "O", "O", "O", "Nb", "Nb", "Nb", "Nb", "O", "O", "O", "O", "O", "O", "O", "O", "Nb", "Nb", "Nb", "Nb"], "cartesian_positions_angstrom": [[4.015, 6.022, -17.032], [8.029, 6.023, -17.032], [2.008, 9.016, -16.895], [6.021, 9.016, -16.895], [6.018, 3.026, -16.889], [2.011, 3.026, -16.889], [4.014, -0.0, -16.838], [-0.0, -0.001, -16.824], [-0.0, 7.574, -15.54], [-0.0, 4.474, -15.548], [2.007, 7.472, -15.56], [6.022, 7.472, -15.56], [4.015, 7.566, -15.523], [6.022, 4.572, -15.559], [2.008, 4.572, -15.559], [4.015, 4.482, -15.527], [4.015, 1.642, -15.406], [8.029, 1.66, -15.387], [4.015, 10.399, -15.403], [-0.0, 10.383, -15.384], [2.007, 1.57, -15.431], [6.023, 1.57, -15.431], [6.023, 10.473, -15.435], [2.006, 10.473, -15.435], [4.015, 8.857, -13.996], [4.015, 3.188, -14.0], [8.029, 8.837, -13.978], [-0.0, 3.208, -13.984], [4.014, 6.024, -13.641], [0.0, -0.006, -13.029], [4.015, -0.002, -13.031], [0.0, 7.445, -12.637], [8.029, 4.597, -12.643], [4.015, 7.64, -12.555], [4.015, 4.404, -12.559], [6.022, 12.044, -11.518], [2.007, 12.044, -11.517], [6.049, 7.954, -11.283], [1.981, 7.955, -11.283], [1.98, 4.09, -11.286], [6.049, 4.09, -11.286], [6.027, 10.087, -10.01], [2.002, 10.087, -10.009], [2.002, 1.959, -10.011], [6.027, 1.959, -10.011], [2.014, 6.021, -9.79], [6.016, 6.021, -9.79], [4.015, 10.043, -8.579], [4.014, 2.001, -8.58], [-0.0, 1.999, -8.574], [-0.0, 10.046, -8.572], [4.015, 6.021, -8.416], [0.0, 6.021, -8.426], [4.015, 12.045, -7.131], [8.029, 12.045, -7.123], [4.015, 8.072, -7.081], [0.0, 8.067, -7.083], [4.015, 3.971, -7.081], [-0.0, 3.976, -7.083], [6.02, 0.0, -5.692], [6.022, 4.0, -5.667], [6.022, 8.044, -5.667], [2.009, 0.0, -5.692], [2.007, 4.0, -5.667], [2.007, 8.044, -5.667], [6.022, 10.037, -4.256], [6.022, 2.007, -4.256], [6.022, 6.022, -4.256], [2.007, 10.037, -4.256], [2.007, 2.007, -4.256], [2.007, 6.022, -4.256], [0.0, 10.037, -2.844], [0.0, 2.007, -2.844], [0.0, 6.022, -2.844], [4.015, 10.037, -2.844], [4.015, 2.007, -2.844], [4.015, 6.022, -2.844], [0.0, 0.0, -1.422], [8.029, 4.015, -1.422], [8.029, 8.029, -1.422], [4.015, 12.044, -1.422], [4.015, 4.015, -1.422], [4.015, 8.029, -1.422], [6.022, 0.0, 0.0], [6.022, 4.015, 0.0], [6.022, 8.029, 0.0], [2.007, 0.0, 0.0], [2.007, 4.015, 0.0], [2.007, 8.029, 0.0], [6.022, 10.037, 1.411], [6.022, 2.007, 1.411], [6.022, 6.022, 1.411], [2.007, 10.037, 1.411], [2.007, 2.007, 1.411], [2.007, 6.022, 1.411], [0.0, 10.037, 2.822], [0.0, 2.007, 2.822], [0.0, 6.022, 2.822], [4.015, 10.037, 2.822], [4.015, 2.007, 2.822], [4.015, 6.022, 2.822], [0.0, 0.0, 4.245], [8.029, 4.015, 4.245], [8.029, 8.029, 4.245], [4.015, 12.044, 4.245], [4.015, 4.015, 4.245], [4.015, 8.029, 4.245], [6.022, -0.038, 5.685], [6.022, 4.022, 5.621], [6.022, 8.069, 5.696], [2.007, -0.072, 5.68], [2.007, 4.025, 5.609], [2.007, 8.073, 5.707], [2.007, 1.997, 6.954], [6.022, 2.016, 7.01], [2.007, 6.013, 7.03], [6.022, 6.016, 7.033], [6.022, 10.045, 7.217], [2.007, 10.036, 7.263], [3.983, 2.033, 8.342], [0.031, 2.033, 8.342], [4.013, 5.995, 8.413], [8.03, 5.995, 8.413], [7.998, 10.049, 8.742], [4.045, 10.049, 8.742], [3.963, 3.985, 9.814], [0.051, 3.985, 9.814], [0.019, 0.213, 9.966], [3.996, 0.213, 9.966], [8.005, 7.862, 10.011], [4.039, 7.862, 10.011], [6.022, 3.663, 11.153], [6.023, 0.98, 11.232], [2.007, 4.044, 11.282], [6.022, 7.172, 11.295], [2.007, 7.556, 11.336], [2.008, 0.559, 11.333], [6.023, 10.152, 12.269], [6.022, 5.605, 13.498], [2.008, 5.63, 13.435], [2.008, 2.526, 13.463], [4.012, 5.584, 13.521], [8.033, 5.584, 13.521], [6.022, 8.612, 13.465], [4.01, 2.561, 13.547], [8.035, 2.561, 13.547], [6.022, 2.556, 13.603], [6.022, 11.649, 13.55], [8.025, 8.62, 13.654], [4.02, 8.62, 13.654], [4.017, 11.603, 13.662], [-0.001, 11.603, 13.662], [2.008, 8.593, 13.64], [2.008, 11.602, 13.653], [4.02, 7.057, 14.97], [8.025, 7.057, 14.97], [2.007, 4.088, 14.983], [0.016, 1.104, 15.002], [3.999, 1.104, 15.002], [6.022, 4.095, 15.038], [6.022, 10.127, 15.098], [2.007, 10.102, 15.141], [2.008, 2.613, 16.497], [2.008, 5.579, 16.485], [4.017, 8.566, 16.578], [8.03, 5.599, 16.565], [8.028, 8.566, 16.577], [4.015, 5.599, 16.565], [4.016, 11.643, 16.599], [0.002, 2.58, 16.584], [8.029, 11.643, 16.599], [4.013, 2.58, 16.584], [6.022, 5.594, 16.497], [6.022, 8.621, 16.518], [6.022, 2.577, 16.524], [6.022, 11.617, 16.527], [2.008, 8.604, 16.595], [2.008, 11.602, 16.597], [4.014, 4.101, 18.052], [4.022, 10.094, 18.056], [0.002, 4.101, 18.052], [-0.006, 10.094, 18.056], [6.022, 1.089, 18.06], [6.022, 7.09, 18.045], [2.008, 1.101, 18.058], [2.007, 7.072, 18.054], [6.022, 11.61, 19.551], [6.022, 5.599, 19.553], [2.008, 11.616, 19.551], [2.008, 5.585, 19.555], [4.015, 2.586, 19.547], [4.015, 8.599, 19.569], [0.0, 2.586, 19.547], [-0.0, 8.599, 19.569], [4.016, 11.608, 19.545], [4.015, 5.599, 19.567], [8.029, 11.608, 19.545], [8.03, 5.599, 19.567], [6.022, 2.602, 19.549], [6.022, 8.585, 19.558], [2.008, 2.6, 19.542], [2.008, 8.59, 19.558], [4.016, 1.074, 21.036], [4.014, 7.097, 21.079], [-0.001, 1.074, 21.036], [0.001, 7.097, 21.079], [6.022, 10.078, 21.067], [6.022, 4.12, 21.07], [2.007, 10.081, 21.057], [2.007, 4.114, 21.07], [6.022, 8.556, 22.657], [6.022, 2.573, 22.54], [2.008, 8.559, 22.65], [2.008, 2.578, 22.553], [4.014, 11.587, 22.498], [4.015, 5.573, 22.543], [0.001, 11.587, 22.498], [0.001, 5.573, 22.543], [4.015, 8.626, 22.544], [4.014, 2.604, 22.496], [8.03, 8.626, 22.544], [8.03, 2.604, 22.496], [6.022, 11.622, 22.54], [6.022, 5.638, 22.656], [2.008, 11.623, 22.543], [2.008, 5.63, 22.66]]}}], "notes_on_the_results": {"notes": ["a negative interface energy may mean that the two crystals gain by reacting, or may come from where a free chemical potential was put in its range. The barrier is that of the arrangements found, and another search could give a different one", "the search could add or remove atoms at the chemical potentials given, as if from a reservoir, and the interface energy includes what that gained; had the two crystals been their only source, with pure elements left over or the alloy's proportions shifted, the same cells would give 1.18 J/m², or less if those elements reacted in turn", "along (001) this ordered alloy is a stack of pure planes, and the search tried only three of each face's four endings, so which parent compound's layer meets the contact, and a surplus of up to a plane, may come from that limit or from only a slight preference"]}, "run_times": ["structure search with the learned potential PET-MAD, 5 runs (149 to 226 atoms): 702 to 1,216 s each on 16 vCPUs (AMD EPYC).", "r²SCAN relaxation in our DFT code (182 atoms): 477 s on 16 vCPUs (AMD EPYC).", "r²SCAN single point in our DFT code (182 atoms): 239 s on 60 vCPUs (AMD EPYC).", "r²SCAN relaxation in our DFT code (226 atoms): 391 s on 60 vCPUs (AMD EPYC).", "r²SCAN single point in our DFT code (226 atoms): 119 s on 60 vCPUs (AMD EPYC)."]}